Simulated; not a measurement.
{"material": "amorphous SiO₂/largely crystalline HfO₂ with an oxide layer of 75% C and 25% Al", "family": "dipole layers between amorphous silica and largely crystalline hafnia", "design": {"dopant": "C", "codopant": "Al", "share": 25}, "added_cations_1e14_per_cm2": {"Al": 1.81, "C": 5.44}, "method": "Learned potentials made this structure. NEP89 quenched the two films, and PET-MAD relaxed them, and then, with every mass set to 25 u, melted the middle of the stack at 5000 K, held it at 3200 K for 4.5 ps, cooled it to 1400 K in 9 ps and then to 100 K, and relaxed it. r²SCAN at 500 eV (PAW, Γ point, dipole correction) then relaxed it for up to 12 steps, towards 0.12 eV/Å. Atoms tagged 0 stayed where the potentials put them, and those tagged 2 moved as one body. The undoped stacks' and crystalline oxides' values were calculated beforehand in the DFT code, with the same PAW files. A threshold shift is the vacuum step of a blank, which is the same stack with a layer of HfO₂, less this stack's. In trials with C alone, no chain of bonds joined the silica to the hafnia in 12 of 16 cells. The shift of such a cell is that of two separate faces with the oxide between them, and not of a bonded gate stack. About half of the carbon was free CO₂.", "check_against_measurements": "This method missed its check: for six elements, differences between mean shifts were 0.32 V off, where 0.25 was allowed and predicting no change gives 0.44. That supports a large change's direction, and not its size. The other quantities are unchecked. Measured with Al alone, in other stacks: +40 mV for each 10¹⁴/cm² (Suarez-Segovia et al., IEEE Electron Device Letters), and +0.12 V for 0.56 nm of its oxide (Zheng et al., IEEE Transactions on Electron Devices, 2022). No measured shift was compared for C.", "limits": "There is no silicon channel, gate metal or fixed charge, and the layer was put at the interface by hand. The potentials have no explicit long-range electrostatics. PET-MAD's energies favour large dipoles more than r²SCAN's do, so it probably exaggerates differences between layers. The slab's free faces can set its gap. The melt's height is fixed by an assumed volume for each oxide, which the added thickness mostly repeats.", "note": "This is one small glass. Its step scatters from glass to glass by 0.6 to 1.2 V, depending on the layer, so only the mean of many is a prediction. A state's shares are as the DFT code divides it among the atoms, and another division would give other shares.", "zero_of_the_shifts": "The blank only adds HfO₂ to HfO₂, which should shift nothing, yet its vacuum step lies 0.26 ± 0.05 V from that of the stack with no layer, for an unknown cause. So the zero of these shifts is unsure by about that much, and those from the blank were mostly more negative than the measured ones.", "threshold_shift_of_all_cells_V": {"mean": -0.354, "standard_error": 0.119, "cells": 121, "mean_from_the_stack_with_no_layer": -0.088}, "r2SCAN": {"vacuum_step_hafnia_less_silica_eV": -0.217, "slab_gap_eV": 4.254, "highest_filled_state_shares": {"O": 0.95, "Si": 0.0, "Hf": 0.05, "Al": 0.0, "C": 0.0}, "lowest_empty_state_shares": {"O": 0.68, "Si": 0.19, "Hf": 0.03, "Al": 0.05, "C": 0.04}, "threshold_shift_V": -1.308, "largest_force_left_eV_per_angstrom": 0.779, "dopants": {"Al": {"effective_coordination_number": 3.46, "oxygen_bond_angstrom": 1.737, "share_of_its_oxygens_on_Si": 0.14, "share_of_its_oxygens_on_Hf": 0.43}, "C": {"effective_coordination_number": 2.32, "oxygen_bond_angstrom": 1.2, "share_of_its_oxygens_on_Si": 0.0, "share_of_its_oxygens_on_Hf": 0.21}}, "Si_O_Si_bridges": 47, "oxygens_on_one_Si": 2, "O_O_bonds": 0}, "structure_from_the_learned_potentials": {"cell_angstrom": [10.5, 10.5, 30.0], "elements": "O Si Si O O O Si O O O O Si O Si Si O Si Si O O O Si Si O O O O O O O O O Si O O O Si Si O O O Si O O O O Si O Si O Si O O O O Si O O Si Si O O Si Si O O Si O Si O O O Hf O O Hf O O Hf O O O Hf Hf Hf O O Hf O O Hf O O Hf O O O Hf O O O O O O Hf Hf O O O O O O O O O O O Hf Hf O O O O O O Hf Hf O O Hf O O Hf Hf Hf O O O O Hf O Hf Hf Hf O Al O Al O C O O C C O O O C O O O C O O C O O", "tags": "11011110011110101111101110110111100101000000001100000110011111001001000012212211222112212211122211111112211121121222122111212212221122222111122111111111111111111111111", "positions_angstrom": [[1.456, 2.533, 9.698], [1.726, 7.939, 9.33], [0.545, 3.571, 8.869], [0.424, 2.422, 12.21], [0.053, 4.67, 10.007], [9.635, 1.364, 10.328], [4.647, 2.432, 11.567], [4.433, 6.752, 5.282], [5.133, 9.379, 5.778], [8.47, 9.552, 10.617], [4.853, 5.501, 9.521], [10.097, 6.161, 10.456], [8.316, 3.076, 12.012], [8.955, 9.348, 6.918], [5.188, 10.072, 12.053], [5.259, 4.156, 5.338], [0.02, 7.807, 12.848], [8.193, 9.669, 12.225], [0.983, 8.924, 12.189], [4.944, 2.003, 10.011], [7.064, 4.206, 10.03], [8.358, 6.497, 8.172], [2.376, 9.555, 11.653], [7.362, 5.529, 12.445], [3.104, 2.94, 11.738], [4.256, 7.725, 7.719], [8.666, 6.435, 9.758], [10.209, 6.398, 12.065], [6.817, 6.023, 8.096], [4.967, 1.122, 12.489], [8.902, 8.354, 12.972], [6.618, 9.535, 12.647], [5.75, 0.711, 9.42], [9.848, 2.943, 7.894], [9.446, 10.3, 8.132], [3.797, 9.298, 12.454], [4.066, 5.213, 5.716], [1.743, 2.162, 11.261], [5.896, 3.523, 7.748], [5.955, 1.586, 5.823], [10.474, 4.151, 5.605], [6.244, 3.152, 6.202], [1.408, 8.662, 7.955], [2.59, 8.597, 5.715], [10.284, 9.016, 5.993], [8.441, 7.936, 7.492], [7.123, 4.15, 11.659], [8.873, 0.583, 12.699], [6.064, 0.06, 6.436], [7.864, 3.404, 6.016], [1.165, 8.214, 6.422], [2.559, 4.74, 5.268], [1.379, 4.453, 7.771], [7.333, 1.024, 9.356], [2.139, 0.617, 11.429], [1.242, 4.994, 6.22], [0.971, 6.608, 6.251], [2.49, 6.528, 9.248], [9.408, 1.903, 11.855], [8.75, 0.269, 9.535], [5.391, 10.001, 10.442], [5.646, 3.582, 12.084], [9.262, 3.897, 6.68], [3.867, 6.323, 8.509], [2.621, 8.927, 10.199], [5.434, 0.229, 7.936], [4.122, 8.143, 6.121], [0.331, 7.499, 9.935], [6.134, 4.733, 8.809], [9.126, 5.378, 7.322], [7.634, 10.082, 6.279], [3.843, 5.244, 7.315], [1.926, 10.218, 20.597], [5.563, 7.675, 22.915], [5.561, 10.398, 22.722], [9.144, 5.248, 20.66], [9.062, 7.674, 22.914], [7.314, 5.188, 24.676], [0.354, 2.311, 19.162], [9.505, 3.509, 17.934], [9.065, 10.398, 22.722], [0.312, 2.747, 24.726], [9.062, 3.895, 24.303], [7.182, 7.409, 19.317], [3.689, 2.174, 19.01], [3.811, 5.189, 24.677], [9.06, 2.424, 22.914], [2.681, 4.875, 17.233], [3.811, 7.997, 24.728], [7.312, 2.747, 24.732], [9.032, 0.056, 20.526], [7.314, 1.052, 21.111], [7.516, 6.453, 21.077], [9.064, 9.144, 24.305], [0.313, 7.996, 24.728], [0.313, 10.439, 24.679], [0.643, 7.607, 14.285], [2.118, 4.8, 20.713], [3.552, 6.288, 21.02], [5.359, 1.087, 18.933], [1.933, 3.282, 18.233], [5.298, 8.532, 19.67], [7.624, 9.272, 19.925], [0.311, 5.189, 24.677], [2.063, 3.894, 24.303], [0.008, 6.577, 15.798], [2.416, 8.533, 19.534], [1.28, 5.153, 15.94], [7.312, 10.437, 24.679], [3.791, 0.61, 20.952], [5.764, 5.973, 19.031], [9.064, 5.148, 22.719], [3.435, 3.369, 20.523], [2.063, 10.397, 22.722], [5.563, 5.149, 22.72], [5.563, 2.424, 22.916], [9.109, 6.585, 19.099], [5.563, 3.895, 24.303], [7.312, 6.56, 23.203], [3.683, 1.149, 16.623], [9.398, 1.026, 18.893], [1.917, 5.884, 18.953], [2.063, 2.423, 22.914], [5.173, 10.037, 15.882], [3.812, 2.748, 24.729], [3.812, 1.308, 23.205], [3.932, 7.135, 19.255], [7.313, 7.996, 24.73], [2.061, 5.148, 22.72], [2.062, 9.144, 24.304], [0.374, 6.354, 21.062], [0.067, 9.15, 20.332], [0.311, 6.559, 23.202], [5.563, 9.145, 24.305], [0.311, 1.308, 23.204], [2.062, 7.675, 22.912], [3.812, 10.438, 24.68], [1.675, 0.251, 14.525], [0.269, 3.835, 20.503], [0.537, 7.526, 19.239], [8.908, 5.951, 14.921], [7.311, 1.309, 23.205], [3.812, 6.56, 23.202], [5.743, 10.429, 20.44], [6.134, 5.708, 16.21], [7.772, 6.514, 13.793], [1.985, 0.953, 19.03], [5.85, 4.796, 17.747], [8.095, 3.827, 19.629], [4.726, 3.496, 14.995], [3.703, 4.058, 15.067], [5.717, 2.92, 14.936], [1.2, 1.191, 15.015], [3.6, 6.244, 12.695], [0.738, 2.134, 15.503], [0.24, 7.781, 17.336], [6.713, 7.403, 14.921], [8.324, 3.692, 18.353], [0.377, 1.141, 21.056], [3.776, 6.509, 17.37], [7.336, 3.808, 17.557], [4.44, 0.335, 16.262], [4.444, 3.75, 17.748], [4.617, 6.275, 13.244], [6.628, 6.892, 16.115], [7.047, 7.539, 17.13], [2.578, 6.218, 12.147]]}, "structure_after_r2SCAN": {"cell_angstrom": [10.5, 10.5, 30.0], "elements": "O Si Si O O O Si O O O O Si O Si Si O Si Si O O O Si Si O O O O O O O O O Si O O O Si Si O O O Si O O O O Si O Si O Si O O O O Si O O Si Si O O Si Si O O Si O Si O O O Hf O O Hf O O Hf O O O Hf Hf Hf O O Hf O O Hf O O Hf O O O Hf O O O O O O Hf Hf O O O O O O O O O O O Hf Hf O O O O O O Hf Hf O O Hf O O Hf Hf Hf O O O O Hf O Hf Hf Hf O Al O Al O C O O C C O O O C O O O C O O C O O", "tags": "11011110011110101111101110110111100101000000001100000110011111001001000012212211222112212211122211111112211121121222122111212212221122222111122111111111111111111111111", "positions_angstrom": [[1.458, 2.517, 9.694], [1.724, 7.942, 9.34], [0.545, 3.571, 8.869], [0.45, 2.423, 12.197], [0.055, 4.675, 9.996], [9.667, 1.361, 10.31], [4.638, 2.347, 11.557], [4.433, 6.752, 5.282], [5.133, 9.379, 5.778], [8.513, 9.555, 10.625], [4.855, 5.5, 9.514], [10.1, 6.165, 10.47], [8.329, 3.03, 11.959], [8.955, 9.348, 6.918], [5.28, 10.009, 12.046], [5.259, 4.156, 5.338], [0.056, 7.715, 12.955], [8.297, 9.662, 12.252], [1.208, 8.712, 12.391], [4.942, 1.948, 10.0], [7.052, 4.202, 10.033], [8.358, 6.497, 8.172], [2.446, 9.479, 11.717], [7.315, 5.347, 12.571], [3.11, 2.866, 11.716], [4.256, 7.725, 7.719], [8.671, 6.432, 9.757], [10.204, 6.361, 12.074], [6.817, 6.023, 8.096], [4.967, 1.048, 12.476], [9.112, 8.497, 13.005], [6.71, 9.528, 12.657], [5.778, 0.676, 9.422], [9.848, 2.943, 7.894], [9.446, 10.3, 8.132], [3.904, 9.218, 12.444], [4.066, 5.213, 5.716], [1.749, 2.094, 11.253], [5.896, 3.523, 7.748], [5.955, 1.586, 5.823], [10.474, 4.151, 5.605], [6.244, 3.152, 6.202], [1.408, 8.662, 7.955], [2.59, 8.597, 5.715], [10.284, 9.016, 5.993], [8.441, 7.936, 7.492], [7.102, 4.047, 11.646], [8.922, 0.606, 12.7], [6.064, 0.06, 6.436], [7.864, 3.404, 6.016], [1.165, 8.214, 6.422], [2.559, 4.74, 5.268], [1.379, 4.453, 7.771], [7.354, 1.018, 9.35], [2.098, 0.535, 11.485], [1.242, 4.994, 6.22], [0.971, 6.608, 6.251], [2.487, 6.53, 9.24], [9.45, 1.888, 11.842], [8.77, 0.26, 9.545], [5.466, 9.952, 10.432], [5.642, 3.482, 12.085], [9.262, 3.897, 6.68], [3.867, 6.323, 8.509], [2.615, 8.923, 10.218], [5.434, 0.229, 7.936], [4.122, 8.143, 6.121], [0.333, 7.512, 9.96], [6.134, 4.733, 8.809], [9.126, 5.378, 7.322], [7.634, 10.082, 6.279], [3.843, 5.244, 7.315], [1.935, 9.235, 20.8], [5.559, 6.61, 23.141], [5.558, 9.334, 22.947], [9.13, 4.227, 20.875], [9.058, 6.61, 23.139], [7.31, 4.124, 24.902], [0.354, 1.313, 19.272], [9.421, 2.494, 18.064], [9.061, 9.333, 22.948], [0.308, 1.683, 24.952], [9.058, 2.831, 24.529], [7.168, 6.431, 19.622], [3.643, 1.232, 18.98], [3.808, 4.124, 24.902], [9.057, 1.359, 23.139], [2.604, 3.966, 17.366], [3.808, 6.932, 24.954], [7.308, 1.682, 24.958], [9.028, -0.92, 20.742], [7.298, 0.056, 21.323], [7.508, 5.415, 21.32], [9.06, 8.08, 24.531], [0.309, 6.932, 24.954], [0.309, 9.375, 24.905], [0.532, 7.263, 14.411], [2.083, 3.832, 20.932], [3.542, 5.254, 21.219], [5.255, 0.078, 19.123], [1.842, 2.214, 18.091], [5.277, 7.541, 19.935], [7.608, 8.297, 20.167], [0.308, 4.125, 24.902], [2.059, 2.83, 24.529], [0.157, 5.916, 15.779], [2.394, 7.521, 19.748], [1.514, 4.553, 15.857], [7.308, 9.373, 24.904], [3.777, -0.451, 21.239], [5.763, 5.0, 19.25], [9.06, 4.084, 22.945], [3.286, 2.358, 20.516], [2.059, 9.333, 22.947], [5.559, 4.084, 22.946], [5.559, 1.359, 23.142], [9.092, 5.596, 19.338], [5.559, 2.831, 24.529], [7.308, 5.495, 23.429], [3.747, 0.129, 16.752], [9.412, 0.023, 19.082], [1.886, 4.864, 19.116], [2.059, 1.358, 23.14], [5.353, 9.024, 16.266], [3.809, 1.683, 24.955], [3.808, 0.244, 23.43], [3.929, 6.148, 19.484], [7.309, 6.932, 24.956], [2.058, 4.084, 22.946], [2.059, 8.08, 24.53], [0.376, 5.327, 21.261], [0.043, 8.152, 20.494], [0.308, 5.494, 23.428], [5.56, 8.081, 24.531], [0.307, 0.244, 23.429], [2.058, 6.61, 23.138], [3.808, 9.374, 24.906], [1.772, 0.146, 14.501], [0.259, 2.838, 20.592], [0.507, 6.528, 19.432], [9.033, 5.16, 15.021], [7.308, 0.244, 23.431], [3.808, 5.495, 23.428], [5.705, 9.451, 20.669], [6.253, 4.899, 16.402], [7.692, 5.688, 14.173], [2.003, -0.033, 19.207], [5.786, 3.924, 17.883], [8.065, 2.873, 19.789], [4.731, 2.412, 15.096], [3.647, 2.853, 15.047], [5.805, 1.983, 15.14], [0.989, 0.853, 14.986], [3.543, 5.924, 13.031], [0.212, 1.55, 15.48], [0.242, 6.793, 17.503], [6.801, 6.697, 15.259], [8.261, 2.735, 18.508], [0.385, 0.134, 21.255], [3.841, 5.491, 17.587], [7.26, 2.892, 17.736], [4.565, -0.678, 16.524], [4.4, 2.832, 17.785], [4.413, 5.84, 13.781], [6.677, 6.116, 16.426], [7.016, 6.732, 17.466], [2.674, 6.02, 12.271]]}, "run_times": ["melt and quench of 2 cells with the learned potential PET-MAD, 64 runs (167 atoms): 2,160 to 5,905 s each on 4 vCPUs (AMD EPYC, Intel Xeon).", "r²SCAN relaxation, 125 runs (167 atoms): 148 to 845 s each on 16 vCPUs (AMD EPYC, Intel Xeon).", "HSE06 single point, 4 runs (167 atoms): 375 to 515 s each on 16 vCPUs (AMD EPYC)."]}